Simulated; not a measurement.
{"layers_of": "SiCl", "formula": "SiCl", "series": "Only the coverage changes.", "face": "Mo(321)", "about": "Part of a network of reactions for the thermal atomic layer deposition of Mo on itself. The slab was cut from the crystal at rev-vdW-DF2's lattice (a = 3.149 Å), and is 8.2 Å thick, with its lowest 45% of atoms held. It has narrow (110) terraces, between close-packed steps. In rev-vdW-DF2's tests of this slab with Cl, CO and an adatom, a finer k-mesh than the energies' moved an energy of adsorption by up to 0.02 eV (0.9%), a wider cell (where the site was the same) by 0.010 eV (0.5%), and more held layers by 0.007 eV (0.4%), where the percentages are of those energies' mean size.", "method": "Plane-wave PAW DFT in our DFT code. rev-vdW-DF2 made the structures and vibrations, from starts that learned potentials proposed, and r²SCAN+rVV10, optB88-vdW and RPBE are single points on those structures. optB88-vdW is close kin to rev-vdW-DF2, so their agreement shows little. RPBE has no dispersion, so it binds large fragments too weakly, to the slab and to each other. A star marks what is adsorbed. Energies are electronic, with no zero-point energy unless they say so. PET-MAD ran with D3 dispersion. The slab is Mo66, with its lowest 30 atoms held, in a cell of 1.11 nm² by 27.5 Å, with a dipole correction. Its k-mesh is 2×2 shifted for structures and 3×3 for energies, which are extrapolated from a Gaussian smearing of 0.2 eV. Each energy had a search for lower electronic states. rev-vdW-DF2's also tested for a magnet, and the other methods have spin only where it found one. Each layer is the lowest that was found with every copy whole and touching the slab, and with no atom of the slab over about 1.8 Å from its site. It has to repeat with the cell, so an order that doesn't fit is missed. Copies may not come within bonding distance, of about 1.25 single bonds, except by metal, Si or B atoms, or as bare P. Nothing here tests a layer against breaking up, or against a compound of the film.", "known_errors": ["Against 9 binding energies of H, O and small molecules on Ru, Rh and Ir, derived from measurements, the mean absolute error was 0.33 eV (29% of the mean size) in rev-vdW-DF2, 0.49 (43%) in r²SCAN+rVV10, 0.33 (29%) in optB88-vdW and 0.29 (25%) in RPBE. In rev-vdW-DF2, all of them were too strong. RPBE's error is mostly that of NH₃ and two alkanes, which it binds too weakly or not at all. In rev-vdW-DF2, 7 differences between them of over 0.2 eV (0.61 on average) were 25% off, and 100% had the right sign. So rev-vdW-DF2 missed our pass mark (0.2 eV and 25%, with differences under 50% off and 85% right in sign). Trends between faces are barely tested. No measured case had a halogen, a precursor or a large ligand, or was on Mo or a compound.", "Against the 7 densest layers seen in vacuum on Ru and Rh, the mean absolute error was 0.10 of a layer (17% of the mean size) in rev-vdW-DF2, 0.14 (23%) in r²SCAN+rVV10, 0.10 (17%) in optB88-vdW and 0.08 (14%) in RPBE. Ours end where one more molecule binds by under 30 kT, partly at assumed temperatures, and Cl's and Br's were 56% and 31% too dense in rev-vdW-DF2, though slow sticking may limit the measured ones. Against 2 measured falls of binding with coverage on Ru, the mean absolute error was 0.18 eV (41% of the mean size) in rev-vdW-DF2, 0.15 (34%) in r²SCAN+rVV10, 0.18 (40%) in optB88-vdW and 0.07 (16%) in RPBE. So rev-vdW-DF2 met our pass mark (20% in the layers, and 0.2 eV and 50% in the falls). No measured case was of a large ligand, or on Mo or a compound.", "For 42 random fragments and faces, a search twice as long from another seed differed by 0.010 eV a copy on average over 216 counts (4% of their mean change with coverage), and 0.24 at worst, where no atom of the slab had moved by over 0.8 Å. Where one had, it was 0.037 eV a copy on average over 69 counts (11% of their mean change with coverage), and 0.23 at worst.", "In 54 random cases with no spin in the narrower cells, VASP's r²SCAN+rVV10 gave the changes in a copy's mean energy with coverage within 0.011 eV of this program's on average (2.4% of their mean size), and 0.05 eV at worst."], "search": "At each count the learned potential PET-MAD began 80 to 96 relaxations, of ordered and random arrangements and of changes to the lowest. Another learned potential also ranked the lowest, with short anneals. DFT relaxed up to 7 of each count, and a lower one may exist.", "reaction": "SiH4(g) + HCl(g) → SiCl* + 2.5 H2(g)", "how_to_read": "A further copy's energy is the mean for those added since the row before. Structures have z from the clean slab's highest atom. Only the last listed copy vibrates, with everything else still, and it needn't be a typical one.", "clean_face_in_rev-vdW-DF2": {"sides_Å": [[9.96, 0.0], [-1.99, 11.18]], "repeats_of_its_smallest_cell": 6, "work_function_eV": 4.45, "highest_atoms_Å": "Mo 5.02 -0.02 -2.32; Mo 5.02 9.29 -2.31; Mo 3.02 1.84 -2.32; Mo 7.01 7.43 -2.32; Mo -0.96 5.56 -2.31; Mo 1.03 3.70 -2.32; Mo 6.00 2.38 -1.45; Mo 7.99 0.52 -1.45; Mo 4.01 4.24 -1.45; Mo 7.99 9.83 -1.45; Mo 0.03 7.97 -1.45; Mo 2.02 6.10 -1.45; Mo 0.97 10.40 -0.74; Mo 2.96 8.54 -0.74; Mo 0.97 1.08 -0.74; Mo 4.95 6.67 -0.74; Mo 6.94 4.81 -0.74; Mo 8.93 2.95 -0.74; Mo 3.97 10.88 0.00; Mo 5.96 9.02 0.00; Mo 3.96 1.57 0.00; Mo 7.95 7.16 0.00; Mo -0.02 5.30 0.00; Mo 1.97 3.43 0.00"}, "layers": [{"copies": 1, "per_nm²": 0.9, "each_further_copy_eV": {"rev-vdW-DF2": -2.83, "r²SCAN+rVV10": -2.99, "optB88-vdW": -2.71, "RPBE": -2.33, "range": "0.66 eV, 24% of their mean size (0.28 eV without RPBE)", "signs": "agree"}, "in_rev-vdW-DF2": {"copies_by_their_bonds": {"Si to 6 Mo": 1}, "bonds_to_the_slab_Å": {"Si–Mo": "2.51 to 3.11"}, "mean_bader_charge_e": -0.47, "work_function_eV": 4.78, "largest_move_of_a_slab_atom_Å": 0.11, "the_last_copy's_wavenumbers_cm-1": "40 45 168 187 215 497", "structure_Å": "Si 1.06 7.63 0.69; Cl 0.94 7.92 2.78"}}, {"copies": 3, "per_nm²": 2.7, "each_further_copy_eV": {"rev-vdW-DF2": -2.78, "r²SCAN+rVV10": -2.96, "optB88-vdW": -2.65, "RPBE": -2.24, "range": "0.72 eV, 27% of their mean size (0.31 eV without RPBE)", "signs": "agree"}, "mean_of_all_copies_eV": {"rev-vdW-DF2": -2.79, "r²SCAN+rVV10": -2.97, "optB88-vdW": -2.67, "RPBE": -2.27}, "in_rev-vdW-DF2": {"copies_by_their_bonds": {"Si to 6 Mo": 3}, "bonds_to_the_slab_Å": {"Si–Mo": "2.51 to 3.20"}, "to_the_nearest_other_copy_Å": "5.45", "mean_bader_charge_e": -0.45, "work_function_eV": 5.22, "largest_move_of_a_slab_atom_Å": 0.1, "the_last_copy's_wavenumbers_cm-1": "32 41 161 182 216 509", "structure_Å": "Si 5.08 3.93 0.70; Cl 4.90 4.09 2.79; Si 1.10 7.66 0.70; Cl 0.91 7.81 2.79; Si 9.07 0.21 0.70; Cl 8.88 0.36 2.79"}}, {"copies": 4, "per_nm²": 3.6, "each_further_copy_eV": {"rev-vdW-DF2": -2.57, "r²SCAN+rVV10": -2.69, "optB88-vdW": -2.4, "RPBE": -1.66, "range": "1.03 eV, 44% of their mean size (0.29 eV without RPBE)", "signs": "agree"}, "mean_of_all_copies_eV": {"rev-vdW-DF2": -2.74, "r²SCAN+rVV10": -2.9, "optB88-vdW": -2.61, "RPBE": -2.12}, "in_rev-vdW-DF2": {"copies_by_their_bonds": {"Cl to 1 Mo; Si to 6 Mo": 2, "Si to 5 Mo": 1, "Si to 6 Mo": 1}, "bonds_to_the_slab_Å": {"Cl–Mo": "2.61 to 2.70", "Si–Mo": "2.50 to 3.17"}, "to_the_nearest_other_copy_Å": "2.48 to 3.92", "contacts_of_bonding_length_between_copies": {"Si–Si": 1}, "mean_bader_charge_e": -0.49, "work_function_eV": 5.18, "largest_move_of_a_slab_atom_Å": 0.21, "the_last_copy_is_bonded": "Si to 6 Mo", "the_last_copy's_wavenumbers_cm-1": "40 43 158 185 208 504", "structure_Å": "Si 8.83 0.42 0.78; Cl 8.40 2.29 1.97; Si -1.28 9.93 0.92; Cl -0.69 9.85 2.96; Si 1.01 7.48 0.71; Cl 2.74 8.32 1.96; Si 5.06 3.91 0.71; Cl 4.99 4.29 2.78"}}, {"copies": 6, "per_nm²": 5.4, "each_further_copy_eV": {"rev-vdW-DF2": -2.57, "r²SCAN+rVV10": -2.7, "optB88-vdW": -2.47, "RPBE": -1.81, "range": "0.89 eV, 37% of their mean size (0.23 eV without RPBE)", "signs": "agree"}, "mean_of_all_copies_eV": {"rev-vdW-DF2": -2.68, "r²SCAN+rVV10": -2.83, "optB88-vdW": -2.56, "RPBE": -2.02}, "in_rev-vdW-DF2": {"copies_by_their_bonds": {"Cl to 1 Mo; Si to 6 Mo": 4, "Si to 4 Mo": 2}, "bonds_to_the_slab_Å": {"Cl–Mo": "2.55 to 2.56", "Si–Mo": "2.44 to 3.06"}, "to_the_nearest_other_copy_Å": "2.60 to 3.34", "contacts_of_bonding_length_between_copies": {"Si–Si": 2}, "mean_bader_charge_e": -0.42, "work_function_eV": 5.16, "largest_move_of_a_slab_atom_Å": 0.24, "the_last_copy_is_bonded": "Cl to 1 Mo; Si to 6 Mo", "the_last_copy's_wavenumbers_cm-1": "79 113 131 187 256 378", "structure_Å": "Si -1.06 9.63 0.75; Cl -2.80 9.98 2.32; Si 4.92 4.04 0.75; Cl 3.17 4.38 2.33; Si 0.18 2.56 1.43; Cl -0.27 2.41 3.45; Si 4.16 8.15 1.43; Cl 3.72 7.99 3.45; Si 0.91 7.92 0.71; Cl 0.42 6.50 2.38; Si 6.88 2.34 0.71; Cl 6.38 0.91 2.38"}}, {"copies": 8, "per_nm²": 7.2, "each_further_copy_eV": {"rev-vdW-DF2": -2.1, "r²SCAN+rVV10": -2.24, "optB88-vdW": -1.97, "RPBE": -1.38, "range": "0.86 eV, 45% of their mean size (0.27 eV without RPBE)", "signs": "agree"}, "mean_of_all_copies_eV": {"rev-vdW-DF2": -2.54, "r²SCAN+rVV10": -2.69, "optB88-vdW": -2.41, "RPBE": -1.86}, "in_rev-vdW-DF2": {"copies_by_their_bonds": {"Cl to 1 Mo; Si to 6 Mo": 4, "Si to 4 Mo": 4}, "bonds_to_the_slab_Å": {"Cl–Mo": "2.58 to 2.64", "Si–Mo": "2.43 to 3.09"}, "to_the_nearest_other_copy_Å": "2.62 to 2.65", "contacts_of_bonding_length_between_copies": {"Si–Si": 4}, "mean_bader_charge_e": -0.33, "work_function_eV": 5.34, "largest_move_of_a_slab_atom_Å": 0.29, "the_last_copy_is_bonded": "Cl to 1 Mo; Si to 6 Mo", "the_last_copy's_wavenumbers_cm-1": "99 116 137 186 255 389", "structure_Å": "Si -1.13 9.56 0.76; Cl -2.64 10.23 2.29; Si 4.85 3.97 0.75; Cl 3.33 4.64 2.29; Si 6.30 6.68 1.55; Cl 6.33 6.05 3.54; Si 2.32 1.09 1.55; Cl 2.34 0.46 3.54; Si 0.16 2.63 1.50; Cl -0.48 2.64 3.47; Si 4.14 8.22 1.50; Cl 3.50 8.23 3.47; Si 0.90 7.90 0.70; Cl 0.51 6.52 2.42; Si 6.88 2.31 0.70; Cl 6.48 0.93 2.42"}}, {"copies": 10, "per_nm²": 9.0, "each_further_copy_eV": {"rev-vdW-DF2": -1.28, "r²SCAN+rVV10": -1.29, "optB88-vdW": -1.15, "RPBE": -0.38, "range": "0.91 eV, 89% of their mean size (0.14 eV without RPBE)", "signs": "agree"}, "mean_of_all_copies_eV": {"rev-vdW-DF2": -2.29, "r²SCAN+rVV10": -2.41, "optB88-vdW": -2.16, "RPBE": -1.56}, "in_rev-vdW-DF2": {"copies_by_their_bonds": {"Si to 3 Mo": 3, "Si to 5 Mo": 3, "Si to 4 Mo": 2, "Cl to 1 Mo; Si to 6 Mo": 1, "Cl to 1 Mo; Si to 5 Mo": 1}, "bonds_to_the_slab_Å": {"Cl–Mo": "2.61 to 2.73", "Si–Mo": "2.41 to 3.19"}, "to_the_nearest_other_copy_Å": "2.54 to 3.19", "contacts_of_bonding_length_between_copies": {"Si–Si": 5}, "mean_bader_charge_e": -0.25, "work_function_eV": 5.44, "largest_move_of_a_slab_atom_Å": 0.27, "the_last_copy_is_bonded": "Cl to 1 Mo; Si to 5 Mo", "the_last_copy's_wavenumbers_cm-1": "103 138 175 227 303 406", "structure_Å": "Si 2.20 10.19 1.52; Cl 1.63 9.71 3.45; Si 0.17 3.32 1.73; Cl -0.20 3.25 3.76; Si -0.80 9.57 0.61; Cl -1.43 8.49 2.35; Si 7.97 5.12 1.69; Cl 7.50 5.65 3.63; Si 2.20 1.58 1.73; Cl 2.36 1.41 3.78; Si 6.75 2.18 0.95; Cl 6.55 2.32 3.05; Si 8.68 0.49 0.88; Cl 8.97 0.08 2.92; Si 4.58 4.30 0.98; Cl 4.34 4.63 3.07; Si 4.30 8.60 1.55; Cl 4.51 8.07 3.53; Si 2.72 6.01 0.73; Cl 1.32 6.57 2.31"}}, {"copies": 11, "per_nm²": 9.9, "each_further_copy_eV": {"rev-vdW-DF2": -0.74, "r²SCAN+rVV10": -0.71, "optB88-vdW": -0.57, "RPBE": 0.23, "range": "0.97 eV, 172% of their mean size (0.17 eV without RPBE)", "signs": "differ, but only by RPBE's"}, "mean_of_all_copies_eV": {"rev-vdW-DF2": -2.15, "r²SCAN+rVV10": -2.25, "optB88-vdW": -2.02, "RPBE": -1.4}, "in_rev-vdW-DF2": {"copies_by_their_bonds": {"Si to 3 Mo": 3, "Cl to 1 Mo; Si to 6 Mo": 2, "Si to 5 Mo": 2, "Si to 4 Mo": 2, "Si to 2 Mo": 1, "Si to 6 Mo": 1}, "bonds_to_the_slab_Å": {"Cl–Mo": "2.63 to 2.65", "Si–Mo": "2.39 to 3.17"}, "to_the_nearest_other_copy_Å": "2.36 to 3.07", "contacts_of_bonding_length_between_copies": {"Si–Si": 7, "Cl–Si": 1}, "mean_bader_charge_e": -0.22, "work_function_eV": 5.37, "largest_move_of_a_slab_atom_Å": 0.45, "the_last_copy_is_bonded": "Si to 4 Mo", "the_last_copy's_wavenumbers_cm-1": "107 143 172 194 260 543", "structure_Å": "Si 4.79 0.66 2.15; Cl 5.23 0.89 4.15; Si 0.20 3.37 1.78; Cl 0.23 3.41 3.85; Si 2.14 9.55 1.58; Cl 1.57 9.16 3.56; Si -0.88 9.61 0.59; Cl -1.53 8.59 2.34; Si 8.74 0.44 0.87; Cl 8.76 0.18 2.97; Si 4.52 4.37 1.06; Cl 4.38 4.54 3.18; Si 2.67 5.94 0.72; Cl 1.20 6.44 2.28; Si 6.87 2.17 0.79; Cl 7.15 2.99 2.89; Si 4.42 8.39 1.56; Cl 4.62 7.95 3.57; Si 7.93 4.93 1.80; Cl 7.63 5.92 3.62; Si 2.30 1.31 1.59; Cl 1.92 0.76 3.54"}}, {"copies": 12, "per_nm²": 10.8, "each_further_copy_eV": {"rev-vdW-DF2": -0.28, "r²SCAN+rVV10": -0.18, "optB88-vdW": -0.27, "RPBE": 0.81, "range": "1.09 eV, 283% of their mean size (0.10 eV without RPBE)", "signs": "differ, but only by RPBE's"}, "mean_of_all_copies_eV": {"rev-vdW-DF2": -1.99, "r²SCAN+rVV10": -2.08, "optB88-vdW": -1.87, "RPBE": -1.22}, "in_rev-vdW-DF2": {"copies_by_their_bonds": {"Si to 2 Mo": 4, "Si to 3 Mo": 4, "Si to 6 Mo": 2, "Si to 4 Mo": 1, "Cl to 1 Mo; Si to 6 Mo": 1}, "bonds_to_the_slab_Å": {"Cl–Mo": "2.66", "Si–Mo": "2.36 to 3.18"}, "to_the_nearest_other_copy_Å": "2.23 to 3.06", "contacts_of_bonding_length_between_copies": {"Si–Si": 11, "Cl–Si": 2}, "mean_bader_charge_e": -0.16, "work_function_eV": 5.33, "largest_move_of_a_slab_atom_Å": 0.37, "the_last_copy_is_bonded": "Si to 3 Mo", "the_last_copy's_wavenumbers_cm-1": "162 172 187 229 275 513", "structure_Å": "Si 5.29 3.48 0.72; Cl 6.20 4.01 2.52; Si -0.04 7.04 1.89; Cl 0.00 7.01 3.97; Si 5.21 10.38 2.40; Cl 5.19 9.92 4.41; Si -1.01 9.40 0.89; Cl -1.44 9.83 2.95; Si 2.90 5.76 0.66; Cl 2.80 4.54 2.47; Si -0.30 3.68 1.62; Cl -0.61 3.85 3.66; Si 8.99 0.34 0.70; Cl 8.27 1.14 2.75; Si 1.43 8.76 1.26; Cl 1.75 10.01 3.26; Si 4.72 0.60 2.31; Cl 5.11 1.50 4.14; Si 2.00 1.38 1.68; Cl 1.70 1.50 3.72; Si 6.45 6.93 1.77; Cl 6.58 6.84 3.83; Si 4.11 7.90 1.52; Cl 3.45 7.42 3.44"}}], "denser_layers": "With 13 copies DFT's relaxations left no such layer: a copy broke up (7 starts). So the last row is where the search ended, and a real layer may saturate before or after it.", "lower_structures": ["In rev-vdW-DF2, with 1 in the cell, a start in which a copy broke up ended 1.37 eV a cell lower, so that layer is at best metastable.", "In rev-vdW-DF2, with 3 in the cell, a start in which a copy broke up ended 3.47 eV a cell lower, so that layer is at best metastable.", "In rev-vdW-DF2, with 4 in the cell, a start in which a copy broke up ended 2.59 eV a cell lower, so that layer is at best metastable.", "In rev-vdW-DF2, with 6 in the cell, a start in which a copy broke up ended 0.75 eV a cell lower, so that layer is at best metastable.", "In rev-vdW-DF2, with 12 in the cell, a start in which a copy broke up ended 0.83 eV a cell lower, so that layer is at best metastable."], "whether_the_methods_agree_on_further_copies": {"margin_eV": 0.05, "on_each_member's_sign": {"agree": 6, "disagree": 2}, "on_each_pair's_order": {"agree": 26, "disagree": 0, "too_close_to_tell": 2}}, "run_times": ["a search for a fragment's layers with the learned potential PET-MAD (94 atoms): 3,920 s on 16 vCPUs (AMD EPYC).", "anneals by molecular dynamics, and relaxations with a learned potential, and not DFT, 10 runs (68 to 94 atoms): 52 to 111 s each on one shared H100.", "relaxations with a learned potential, and not DFT, 10 runs (68 to 94 atoms): 1 to 3 s each on one shared H100.", "rev-vdW-DF2 relaxation of a slab in our DFT code, 47 runs (66 to 94 atoms): 29 to 741 s each on 16 vCPUs (AMD EPYC, Intel Xeon).", "rev-vdW-DF2 single point on a slab in our DFT code, with a search for lower electronic states, 10 runs (66 to 90 atoms): 27 to 643 s each on 16 vCPUs (AMD EPYC).", "r²SCAN+rVV10 single point on a slab in our DFT code, with a search for lower electronic states, 9 runs (66 to 90 atoms): 185 to 289 s each on 16 vCPUs (AMD EPYC).", "optB88-vdW single point on a slab in our DFT code, with a search for lower electronic states, 9 runs (66 to 90 atoms): 40 to 125 s each on 16 vCPUs (AMD EPYC).", "RPBE single point on a slab in our DFT code, with a search for lower electronic states, 9 runs (66 to 90 atoms): 35 to 89 s each on 16 vCPUs (AMD EPYC).", "rev-vdW-DF2 force constants of an adsorbate by finite differences in our DFT code, 8 runs (68 to 90 atoms): 184 to 357 s each on 16 vCPUs (AMD EPYC)."]}